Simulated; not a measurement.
{"material": "amorphous SiO₂/largely crystalline HfO₂ with an oxide layer of 75% Th and 25% Al", "family": "dipole layers between amorphous silica and largely crystalline hafnia", "design": {"dopant": "Th", "codopant": "Al", "share": 25}, "added_cations_1e14_per_cm2": {"Al": 1.81, "Th": 5.44}, "method": "Learned potentials made this structure. NEP89 quenched the two films, and PET-MAD relaxed them, and then, with every mass set to 25 u, melted the middle of the stack at 5000 K, held it at 3200 K for 4.5 ps, cooled it to 1400 K in 9 ps and then to 100 K, and relaxed it. r²SCAN at 500 eV (PAW, Γ point, dipole correction) then relaxed it for up to 12 steps, towards 0.12 eV/Å. Atoms tagged 0 stayed where the potentials put them, and those tagged 2 moved as one body. The undoped stacks' and crystalline oxides' values were calculated beforehand in the DFT code, with the same PAW files. A threshold shift is the vacuum step of a blank, which is the same stack with a layer of HfO₂, less this stack's.", "check_against_measurements": "This method missed its check: for six elements, differences between mean shifts were 0.32 V off, where 0.25 was allowed and predicting no change gives 0.44. That supports a large change's direction, and not its size. The other quantities are unchecked. Measured with Al alone, in other stacks: +40 mV for each 10¹⁴/cm² (Suarez-Segovia et al., IEEE Electron Device Letters), and +0.12 V for 0.56 nm of its oxide (Zheng et al., IEEE Transactions on Electron Devices, 2022). No measured shift was compared for Th.", "limits": "There is no silicon channel, gate metal or fixed charge, and the layer was put at the interface by hand. The potentials have no explicit long-range electrostatics. PET-MAD's energies favour large dipoles more than r²SCAN's do, so it probably exaggerates differences between layers. The slab's free faces can set its gap. The melt's height is fixed by an assumed volume for each oxide, which the added thickness mostly repeats.", "note": "This is one small glass. Its step scatters from glass to glass by 0.6 to 1.2 V, depending on the layer, so only the mean of many is a prediction. A state's shares are as the DFT code divides it among the atoms, and another division would give other shares.", "zero_of_the_shifts": "The blank only adds HfO₂ to HfO₂, which should shift nothing, yet its vacuum step lies 0.26 ± 0.05 V from that of the stack with no layer, for an unknown cause. So the zero of these shifts is unsure by about that much, and those from the blank were mostly more negative than the measured ones. This layer's mean shift is negative from the blank and positive from the stack with no layer, so the calculation doesn't show which way it moves a threshold.", "threshold_shift_of_all_cells_V": {"mean": -0.252, "standard_error": 0.064, "cells": 127, "mean_from_the_stack_with_no_layer": 0.019}, "r2SCAN": {"vacuum_step_hafnia_less_silica_eV": -0.46, "slab_gap_eV": 3.74, "highest_filled_state_shares": {"O": 0.94, "Si": 0.0, "Hf": 0.06, "Th": 0.0, "Al": 0.0}, "lowest_empty_state_shares": {"O": 0.44, "Si": 0.01, "Hf": 0.36, "Th": 0.19, "Al": 0.01}, "threshold_shift_V": -0.314, "largest_force_left_eV_per_angstrom": 0.351, "dopants": {"Al": {"effective_coordination_number": 4.28, "oxygen_bond_angstrom": 1.802, "share_of_its_oxygens_on_Si": 0.22, "share_of_its_oxygens_on_Hf": 0.89}, "Th": {"effective_coordination_number": 6.37, "oxygen_bond_angstrom": 2.366, "share_of_its_oxygens_on_Si": 0.32, "share_of_its_oxygens_on_Hf": 0.71}}, "Si_O_Si_bridges": 42, "oxygens_on_one_Si": 12, "O_O_bonds": 0}, "structure_from_the_learned_potentials": {"cell_angstrom": [10.5, 10.5, 29.0], "elements": "O O O O O O Si O O O O Si O Si O O O O O O Si Si O O O Si O O Si Si O O Si O O O Si Si O O O Si O Si O Si O O O O O Si Si Si O O Si Si O Si O Si O Si O O O Si O O O Si O O O Hf O O O Hf Hf Hf O O O Hf Hf O O O O O O O O O O O Hf O O Hf O Hf O Hf O O Hf Hf O O Hf O O Hf Hf Hf O O O O O Hf Hf Hf O O O O O O Hf O O O Hf Hf O O Hf Hf O O Th O O O Th O O Al Th O O O Al Th O O O O O Th Th O O", "tags": "10001101011011010100010001101011110100110100101110011000110110110010001012112222121121221212222111111221211221212112211222212111121221121112221211111111111111111111111", "positions_angstrom": [[2.872, 6.795, 11.422], [0.661, 9.747, 8.074], [6.392, 0.08, 5.809], [7.056, 6.276, 7.699], [0.48, 2.729, 11.908], [6.83, 4.02, 9.585], [3.548, 4.322, 8.321], [0.565, 0.38, 12.989], [1.014, 5.761, 5.451], [1.931, 9.014, 10.475], [5.984, 8.344, 12.619], [2.032, 4.522, 5.75], [3.561, 8.923, 12.825], [6.46, 9.946, 9.768], [0.21, 8.219, 5.956], [8.73, 2.188, 9.387], [8.786, 9.761, 6.799], [3.757, 5.41, 9.46], [6.623, 9.384, 8.223], [3.448, 2.837, 8.968], [7.683, 5.137, 8.63], [4.886, 9.561, 12.216], [4.848, 4.446, 7.352], [6.923, 8.059, 5.874], [3.56, 4.6, 5.098], [10.294, 6.018, 9.423], [4.96, 5.395, 11.905], [0.083, 6.417, 7.862], [1.607, 10.164, 9.386], [8.781, 2.547, 7.823], [7.579, 9.124, 10.626], [2.545, 4.248, 11.53], [1.514, 7.73, 11.342], [5.325, 0.378, 13.061], [0.452, 0.403, 5.696], [2.837, 1.471, 12.417], [10.4, 6.648, 6.252], [6.131, 1.59, 6.376], [0.452, 4.644, 10.016], [8.171, 7.051, 12.345], [1.228, 3.154, 5.301], [0.916, 4.216, 11.537], [7.602, 1.926, 6.936], [0.953, 1.858, 6.262], [0.336, 7.155, 10.396], [5.069, 4.354, 5.745], [8.68, 5.872, 9.676], [5.064, 9.662, 10.586], [7.49, 2.726, 11.736], [2.431, 1.623, 6.872], [10.278, 2.245, 7.316], [1.32, 1.322, 11.89], [0.632, 0.712, 14.59], [3.51, 1.493, 8.064], [5.62, 2.829, 5.425], [5.017, 1.381, 7.53], [7.599, 8.548, 12.182], [7.33, 2.489, 10.155], [8.871, 6.285, 5.766], [3.594, 5.376, 11.055], [1.021, 0.83, 10.35], [7.275, 6.494, 6.107], [2.386, 5.763, 14.078], [0.864, 6.27, 13.782], [2.263, 4.556, 7.362], [8.531, 4.134, 7.692], [6.532, 1.098, 9.867], [10.399, 9.663, 6.628], [6.222, 5.468, 5.352], [3.064, 0.186, 8.873], [0.976, 7.674, 12.88], [7.186, 9.444, 6.688], [7.011, 9.078, 16.108], [4.011, 10.39, 23.89], [0.608, 9.446, 19.91], [7.743, 5.677, 18.548], [9.248, 2.744, 21.888], [7.508, 7.95, 23.844], [7.513, 10.393, 23.892], [5.759, 3.991, 23.472], [5.457, 2.897, 19.789], [7.51, 1.333, 22.367], [2.14, 1.648, 17.798], [4.027, 4.202, 19.86], [4.009, 2.697, 23.839], [9.126, 3.036, 16.029], [4.014, 6.578, 22.366], [9.261, 0.214, 22.078], [9.364, 4.548, 19.101], [4.008, 5.141, 23.898], [2.427, 6.953, 18.157], [2.254, 2.737, 21.887], [0.514, 5.137, 23.902], [9.256, 7.991, 21.886], [5.763, 0.214, 22.075], [2.264, 9.615, 17.894], [2.502, 4.498, 17.58], [9.652, 1.278, 14.979], [0.545, 0.385, 18.456], [7.674, 6.739, 20.276], [8.125, 4.657, 16.723], [5.763, 9.242, 23.464], [5.756, 2.741, 21.884], [2.224, 8.182, 19.761], [7.509, 5.142, 23.902], [9.27, 2.716, 19.779], [6.118, 4.388, 18.436], [0.504, 2.695, 23.842], [9.258, 3.992, 23.476], [3.82, 0.534, 18.485], [5.762, 5.462, 22.082], [4.079, 1.478, 20.219], [7.51, 6.581, 22.372], [4.828, 5.951, 16.481], [5.417, 1.733, 18.056], [2.264, 9.239, 23.465], [0.514, 6.575, 22.369], [3.821, 1.614, 14.226], [4.034, 6.895, 20.181], [2.27, 7.986, 21.88], [7.503, 2.699, 23.845], [4.018, 7.948, 23.838], [9.262, 5.465, 22.09], [5.484, 8.019, 16.652], [4.01, 1.328, 22.364], [3.999, 5.575, 18.48], [0.491, 6.926, 20.121], [7.464, 1.912, 20.043], [0.328, 1.525, 20.123], [0.519, 7.946, 23.836], [3.744, 3.128, 15.688], [2.262, 5.459, 22.079], [9.261, 9.244, 23.47], [7.413, 9.336, 19.698], [9.145, 7.067, 18.049], [0.512, 10.386, 23.895], [5.616, 8.404, 19.879], [9.321, 8.27, 19.714], [1.069, 9.925, 15.466], [2.259, 0.211, 22.076], [0.509, 1.327, 22.369], [2.26, 3.991, 23.472], [3.861, 9.462, 19.98], [5.763, 7.99, 21.88], [7.409, 0.187, 17.702], [8.131, 9.782, 13.059], [9.419, 1.851, 17.886], [5.6, 2.687, 14.013], [0.565, 5.8, 17.412], [3.723, 8.232, 15.65], [5.245, 9.514, 17.99], [2.658, 9.583, 16.089], [7.461, 1.292, 13.681], [6.153, 5.684, 14.29], [3.841, 0.36, 15.806], [0.463, 3.69, 16.399], [2.159, 2.982, 16.545], [5.862, 3.928, 15.944], [9.43, 9.725, 18.1], [7.327, 1.864, 16.033], [8.243, 3.61, 14.215], [1.743, 1.884, 14.917], [5.97, 7.059, 18.375], [4.159, 6.898, 13.746], [7.355, 5.018, 12.642], [0.235, 5.186, 12.674], [0.167, 6.381, 15.22]]}, "structure_after_r2SCAN": {"cell_angstrom": [10.5, 10.5, 29.0], "elements": "O O O O O O Si O O O O Si O Si O O O O O O Si Si O O O Si O O Si Si O O Si O O O Si Si O O O Si O Si O Si O O O O O Si Si Si O O Si Si O Si O Si O Si O O O Si O O O Si O O O Hf O O O Hf Hf Hf O O O Hf Hf O O O O O O O O O O O Hf O O Hf O Hf O Hf O O Hf Hf O O Hf O O Hf Hf Hf O O O O O Hf Hf Hf O O O O O O Hf O O O Hf Hf O O Hf Hf O O Th O O O Th O O Al Th O O O Al Th O O O O O Th Th O O", "tags": "10001101011011010100010001101011110100110100101110011000110110110010001012112222121121221212222111111221211221212112211222212111121221121112221211111111111111111111111", "positions_angstrom": [[2.588, 6.936, 11.301], [0.661, 9.747, 8.074], [6.392, 0.08, 5.809], [7.056, 6.276, 7.699], [0.449, 2.977, 11.787], [6.804, 4.048, 9.573], [3.548, 4.322, 8.321], [0.535, 0.66, 12.812], [1.014, 5.761, 5.451], [1.82, 9.263, 10.53], [6.027, 8.588, 12.747], [2.032, 4.522, 5.75], [3.546, 8.968, 12.755], [6.424, 9.98, 9.746], [0.21, 8.219, 5.956], [8.706, 2.197, 9.383], [8.786, 9.761, 6.799], [3.673, 5.454, 9.429], [6.623, 9.384, 8.223], [3.448, 2.837, 8.968], [7.683, 5.137, 8.63], [4.854, 9.679, 12.205], [4.848, 4.446, 7.352], [6.923, 8.059, 5.874], [3.56, 4.6, 5.098], [10.266, 6.167, 9.43], [4.879, 5.777, 11.784], [0.083, 6.417, 7.862], [1.558, 10.302, 9.348], [8.781, 2.547, 7.823], [7.556, 9.202, 10.6], [2.589, 4.457, 11.694], [1.317, 7.956, 11.27], [5.222, 0.577, 12.956], [0.452, 0.403, 5.696], [2.821, 1.7, 12.134], [10.4, 6.648, 6.252], [6.131, 1.59, 6.376], [0.591, 4.918, 10.045], [8.156, 7.202, 12.282], [1.228, 3.154, 5.301], [0.957, 4.468, 11.581], [7.602, 1.926, 6.936], [0.953, 1.858, 6.262], [0.132, 7.455, 10.282], [5.069, 4.354, 5.745], [8.668, 5.857, 9.697], [5.044, 9.682, 10.57], [7.441, 2.74, 11.687], [2.431, 1.623, 6.872], [10.278, 2.245, 7.316], [1.279, 1.568, 11.687], [0.617, 1.141, 14.369], [3.51, 1.493, 8.064], [5.62, 2.829, 5.425], [5.017, 1.381, 7.53], [7.62, 8.705, 12.175], [7.293, 2.488, 10.13], [8.871, 6.285, 5.766], [3.491, 5.627, 11.012], [0.963, 1.081, 10.148], [7.275, 6.494, 6.107], [2.053, 6.389, 14.383], [0.588, 6.698, 13.718], [2.263, 4.556, 7.362], [8.531, 4.134, 7.692], [6.471, 1.131, 9.792], [10.399, 9.663, 6.628], [6.222, 5.468, 5.352], [3.064, 0.186, 8.873], [0.725, 8.026, 12.763], [7.186, 9.444, 6.688], [7.033, 10.266, 15.556], [4.079, 11.161, 23.478], [0.686, 10.189, 19.564], [7.794, 6.44, 18.085], [9.315, 3.515, 21.476], [7.575, 8.721, 23.432], [7.581, 11.164, 23.48], [5.826, 4.762, 23.06], [5.446, 3.727, 19.426], [7.578, 2.104, 21.955], [2.205, 2.34, 17.424], [3.97, 4.927, 19.488], [4.077, 3.468, 23.427], [9.188, 3.681, 15.598], [4.081, 7.349, 21.954], [9.328, 0.985, 21.666], [9.476, 5.333, 18.705], [4.076, 5.912, 23.486], [2.409, 7.642, 17.766], [2.321, 3.508, 21.475], [0.582, 5.908, 23.49], [9.323, 8.762, 21.474], [5.83, 0.986, 21.663], [2.352, 10.315, 17.629], [2.551, 5.124, 17.189], [9.661, 1.737, 14.795], [0.619, 1.126, 18.124], [7.649, 7.468, 19.852], [8.111, 5.196, 16.422], [5.831, 10.014, 23.052], [5.824, 3.512, 21.472], [2.312, 8.924, 19.357], [7.576, 5.913, 23.49], [9.378, 3.52, 19.394], [6.082, 5.25, 18.131], [0.572, 3.466, 23.43], [9.325, 4.763, 23.064], [3.902, 1.263, 18.095], [5.83, 6.233, 21.67], [4.167, 2.21, 19.818], [7.578, 7.352, 21.96], [4.792, 6.581, 16.109], [5.402, 2.616, 17.629], [2.332, 10.011, 23.053], [0.582, 7.346, 21.958], [3.814, 2.082, 13.897], [4.177, 7.62, 19.699], [2.337, 8.758, 21.468], [7.571, 3.47, 23.433], [4.085, 8.719, 23.426], [9.33, 6.236, 21.678], [5.678, 9.005, 16.154], [4.078, 2.1, 21.952], [3.972, 6.272, 18.04], [0.565, 7.681, 19.762], [7.548, 2.703, 19.584], [0.417, 2.304, 19.756], [0.587, 8.717, 23.424], [3.673, 3.791, 15.151], [2.33, 6.23, 21.668], [9.329, 10.015, 23.058], [7.52, 10.092, 19.4], [9.242, 7.794, 17.665], [0.58, 11.158, 23.483], [5.757, 9.07, 19.427], [9.424, 9.001, 19.323], [1.08, 10.401, 15.301], [2.326, 0.982, 21.664], [0.577, 2.098, 21.957], [2.328, 4.762, 23.06], [4.003, 10.163, 19.568], [5.831, 8.761, 21.468], [7.551, 1.078, 17.562], [8.229, 9.962, 12.953], [9.527, 2.57, 17.574], [5.664, 2.966, 13.842], [0.591, 6.437, 17.009], [3.815, 8.87, 15.454], [5.428, 10.322, 17.616], [2.698, 10.163, 15.852], [7.431, 1.382, 13.699], [6.106, 5.842, 14.056], [3.867, 0.965, 15.585], [0.522, 4.324, 15.986], [2.178, 3.627, 16.13], [5.849, 4.339, 15.762], [9.499, 10.462, 17.761], [7.423, 2.544, 15.844], [8.348, 4.047, 13.844], [1.729, 2.334, 14.596], [6.3, 7.949, 17.72], [4.077, 7.04, 13.865], [7.232, 5.171, 12.339], [0.253, 5.458, 12.655], [-0.38, 6.851, 14.98]]}, "run_times": ["melt and quench of 2 cells with the learned potential PET-MAD, 64 runs (167 atoms): 3,600 to 5,682 s each on 4 vCPUs (AMD EPYC).", "r²SCAN relaxation, 127 runs (167 atoms): 162 to 1,112 s each on 16 vCPUs (AMD EPYC, Intel Xeon).", "HSE06 single point, 4 runs (167 atoms): 688 to 862 s each on 16 vCPUs (AMD EPYC, Intel Xeon)."]}